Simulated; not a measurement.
{"formula": "Mg14FeCrO16", "space_group": "Pmmm", "property": "band gap and magnetic moments under pressure", "method": {"name": "r²SCAN+U (U = 2.5 eV on Fe and 1 eV on Cr), from cells of slightly less and more volume with the shape and atoms relaxed, at 0 K", "program": "dft", "known_error": "In our tests of r²SCAN on nine mostly stiff crystals without moments, the gap's dE/d ln V was on average 1.0 eV from the measured one and its dE/dP 7 meV per GPa, though a soft crystal's error per GPa can be many times that, and those tests say nothing of a magnet's slopes."}, "notes": ["The remaining notes are on the crystal's structure and ground state.", "In our tests on oxides, the gap in r²SCAN with a U missed measured ones by 0.5 eV on average, and was about as often too wide as too narrow.", "r²SCAN+U can choose the wrong magnetic order, or give one to a crystal that really has none."], "caution": "The crystal's structure or ground state is in some doubt; see the notes after the results.", "structure": {"cell": {"a": 4.196, "b": 8.417, "c": 8.572}, "sites": [["Mg", "1a", 0, 0, 0], ["Mg", "1e", 0, 0.5, 0], ["Mg", "2o", 0.5, 0.2503, 0], ["Mg", "2p", 0.5, 0.2521, 0.5], ["Mg", "2s", 0.5, 0, 0.2469], ["Mg", "2t", 0.5, 0.5, 0.2457], ["Mg", "4u", 0, 0.2511, 0.2476], ["Fe", "1c", 0, 0, 0.5], ["Cr", "1g", 0, 0.5, 0.5], ["O", "1b", 0.5, 0, 0], ["O", "1d", 0.5, 0, 0.5], ["O", "1f", 0.5, 0.5, 0], ["O", "1h", 0.5, 0.5, 0.5], ["O", "2m", 0, 0.2474, 0], ["O", "2n", 0, 0.2562, 0.5], ["O", "2q", 0, 0, 0.2452], ["O", "2r", 0, 0.5, 0.2346], ["O", "4v", 0.5, 0.2495, 0.2515]], "relaxed_in": "r²SCAN+U (U = 2.5 eV on Fe and 1 eV on Cr)", "starting_structure": "a calculated one from the Materials Project"}, "values": {"gap_slope_with_pressure_meV_per_GPa": -26.1, "gap_slope_with_log_volume_eV": 4.35, "least_direct_gap_slope_with_log_volume_eV": null, "log_moment_slope_with_log_volume": 0.08, "hydrostatic_bulk_modulus_GPa": 166}, "ground_state": {"method": "r²SCAN+U", "program": "dft", "energy_above_hull_meV_per_atom": 58, "band_gap_eV": 1.29, "magnetic_order": "antiferromagnetic"}, "notes_on_the_results": {"notes": ["With 2% less and more volume (steps of 0.02 in ln V), and the shape and atoms relaxed, in the same magnetic order, the pressure changes by +3.47 and −3.19 GPa, which is a bulk modulus of 166 GPa. Each 1% of volume changes a by 0.30%, b by 0.32% and c by 0.38%.", "The r²SCAN+U gap changes by −88 meV when squeezed and by +86 meV when stretched, so dE/d ln V is 4.35 eV and dE/dP is −26.1 meV per GPa.", "The least direct gap is given no slope, since the cell folds the bands of a smaller one.", "The integral of the spin density's size, which is 0.25 μB per atom, changes by −0.15% when squeezed and by +0.15% when stretched, so d ln m/d ln V is 0.08.", "The remaining notes are on the crystal's structure and ground state.", "The lowest calculated mixture of competing phases rests on the fitted energy of Fe, with which that metal's compounds are usually off by 0.1 eV for each of its atoms, and seldom by over 0.3. Alloys and other metal-rich compounds of Fe are left out in r²SCAN+U, and one of them might lower the mixture."]}, "run_times": {"this_property": ["r²SCAN+U relaxation in a fixed cell, 6 runs (64 atoms, 90 k-points, spin-polarised): from 80 s (4 steps) to 2.8 min (2 steps) on 16 vCPUs, summing to 11 min.", "r²SCAN+U single point with band energies, 3 runs (64 atoms, 90 k-points, bands at 27 k-points, spin-polarised): 91 s to 1.9 min each on 16 vCPUs (Intel Xeon), summing to 5.0 min.", "Together these used 4.2 vCPU-hours."]}}